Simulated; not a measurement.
{"formula": "CaLaAgTe3", "space_group": "P2_1/m", "property": "effective masses", "method": {"name": "r²SCAN+rVV10 without spin–orbit coupling or phonons, as the bare bands' conductivity masses, averaged over each edge's carriers at 300 K", "program": "The DFT code and BoltzTraP2 26.3.1", "known_error": "In our tests against HSE06 with spin–orbit coupling, r²SCAN's mean masses were 8% off for the electrons of 12 semiconductors and 13% off for the holes of nine, which were mostly too light."}, "notes": ["A carrier's mass is the harmonic mean over directions.", "The distance to the next band is the least at one k-point, among the states within 0.1 eV of the edge.", "Spin–orbit coupling on its heavy atoms can change the masses markedly.", "Coordinates of k are in the reciprocal axes of the conventional cell.", "The remaining notes are on the crystal's structure and ground state.", "r²SCAN+rVV10 puts Cu's and Ag's filled d levels too high, so such a compound's gap is typically 0.6 to 1.1 eV too narrow, and can close.", "With spin–orbit coupling a gap in r²SCAN+rVV10 is usually too narrow, so it needn't be nearer the real one than the gap without."], "values": {"electron_mass_mₑ": 0.43, "electron_masses_by_direction_mₑ": {"at 3° from a": 0.28, "along b": 0.37, "at 3° from the normal to the ab plane": 1.3}, "electron_density_of_states_mass_mₑ": 0.5, "effective_density_of_conduction_states_at_300_K_per_cm3": 8.9e+18, "conduction_bottom_at": "zone-boundary point k = (0, 0, 0.5)", "distance_to_the_next_conduction_band_eV": 0.25, "hole_mass_mₑ": 0.63, "hole_masses_by_direction_mₑ": {"along b": 0.39, "at 5° from the normal to the bc plane": 0.76, "at 5° from c": 1.2}, "hole_density_of_states_mass_mₑ": 0.78, "effective_density_of_valence_states_at_300_K_per_cm3": 1.7e+19, "valence_top_at": "Γ", "distance_to_the_next_valence_band_eV": 0.01}, "structure": {"cell": {"a": 8.944, "b": 4.37, "c": 9.805, "beta": 102.97}, "sites": [["Ag", "2e", 0.0803, 0.25, 0.0794], ["Ca", "2e", 0.6685, 0.25, 0.6651], ["La", "2e", 0.1865, 0.25, 0.7419], ["Te", "2e", 0.0867, 0.25, 0.3697], ["Te", "2e", 0.5815, 0.25, 0.3374], ["Te", "2e", 0.7459, 0.25, 0.9963]], "relaxed_in": "r²SCAN+rVV10", "starting_structure": "a calculated one from the Alexandria database"}, "ground_state": {"method": "r²SCAN+rVV10", "program": "dft", "energy_above_hull_meV_per_atom": 21, "magnetic_order": "none"}, "run_times": {"this_property": ["r²SCAN+rVV10 single point with band energies, 6 runs (12 atoms, 72 k-points): from 15 s (bands at 48 k-points) to 32 s (bands at 320 k-points) on 16 vCPUs (AMD EPYC), summing to 2.4 min.", "BoltzTraP2, band interpolation and Boltzmann transport (12 atoms, 5 bands, 678 irreducible k-points): 21 s on 4 vCPUs (AMD EPYC).", "Together these used 40 vCPU-minutes."]}}